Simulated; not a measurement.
{"material": "amorphous Er₀.₆Al₀.₄O₁.₀₉N₀.₂₇ on GaN", "family": "amorphous insulators on GaN and silicon carbide", "design": {"channel": "GaN", "host": "Er", "guest": "Al", "share": 0.4, "nitrogen": 0.2}, "what": "one cell of amorphous Er₀.₆Al₀.₄O₁.₀₉N₀.₂₇", "formula": "Al19Er28N13O51", "method": "Quenched from the melt with the learned potential PET-MAD, which also gave the vibrations, and relaxed with its cell in r²SCAN (our DFT code). The gap with vibrations is from one snapshot, so its difference from the gap at rest is noisy. A gap is at Γ. It passes over one filled level for every 20 anions, and up to as many empty ones that are spread over fewer than ten atoms. The optical permittivity is from r²SCAN in VASP.", "check_against_measurements": {"summary": "Barriers for holes were compared with 18 photoemission values from three groups, mostly of simple oxides on GaN. A change of insulator within one group's values was 0.63 eV off, against 1.03 eV for predicting no change, but among the metal oxides alone it was hardly better than predicting no change. Barriers for electrons failed the same check (1.6 eV off, no better than no change), and oxynitrides, the interface's own dipole and the other properties are unchecked.", "properties": {"barrier for holes": {"bar": "missed, with an error in a change of 0.63 eV, where 0.5 was allowed and predicting no change gives 1.03", "least_change_taken_as_resolved": "0.65 eV"}}, "failed": {"barrier for electrons": "an error in a change of 1.63 eV, against a bar of 0.50 and 1.60 for predicting no change"}}, "known_limit": "Against 12 measured cases on GaN and SiC, ten of this method's conduction edges were within about 0.8 eV, as often high as low. MgO's was about 3 eV too low, and that of an oxide of Al and Ti 1.5 eV too high. So a change in the barrier for electrons between insulators was no better than predicting none. Where our DFT code holds a lanthanide's 4f shell in the core, it uses pslibrary's PAW files with an added f projector. That projector was set by agreement with VASP, so a repeat in VASP isn't wholly independent.", "caveats": ["The learned potential treated Er as Y. DFT has Er with its 4f shell in the core, so the edges leave out any 4f levels.", "By our own rule, a cell is partly crystallised if its cations' strongest Bragg peak is over half a perfect crystal's. Glassy ones have 0.15 to 0.4 of it, and some lie between.", "The hybrid's gaps of these glasses can miss those of real films by about 2 eV either way. Silica's is 9.9 eV against a measured 8.9 (Afanas'ev and Stesmans, 2000), and MgO's barriers on GaN are 2.3 eV for holes and 0.1 for electrons, against a measured 1.2 and 2.8 (Supardan and colleagues, 2019)."], "quench_ps": 13.8, "partly_crystallised": false, "density_g_cm3": 6.941, "optical_permittivity_zz": 3.863, "gap_ev": {"r2scan": 3.181, "hse06": 3.998, "dielectric_dependent_pbe0": 4.795, "dielectric_dependent_pbe0_with_vibrations": 4.583}, "cations": {"Al": {"anions_around": 4.105, "median_bond_angstrom": 1.807}, "Er": {"anions_around": 6.036, "median_bond_angstrom": 2.289}}, "largest_force_left_ev_angstrom": 0.04, "structure_from_learned_potential": {"lattice_angstrom": [[11.541, 0.0, 0.0], [0.0, 11.541, 0.0], [0.0, 0.0, 11.541]], "sites_fractional": [["Er", 0.574, 0.9742, 0.6337], ["O", 0.6604, 0.268, 0.3709], ["O", 0.7367, 0.8853, 0.7043], ["Er", 0.5897, 0.0773, 0.3351], ["Al", 0.0755, 0.2374, 0.8485], ["Er", 0.995, 0.3832, 0.589], ["O", 0.2876, 0.4025, 0.318], ["Er", 0.6382, 0.7361, 0.7674], ["Al", 0.5187, 0.5964, 0.2411], ["O", 0.5993, 0.8562, 0.9476], ["Al", 0.6774, 0.7576, 0.0443], ["O", 0.9775, 0.7402, 0.4135], ["Er", 0.309, 0.6388, 0.9743], ["Al", 0.7867, 0.3561, 0.419], ["Al", 0.521, 0.3385, 0.3453], ["Al", 0.7647, 0.4904, 0.6201], ["O", 0.9561, 0.9961, 0.9625], ["Er", 0.9191, 0.9002, 0.7788], ["Al", 0.354, 0.1358, 0.4593], ["O", 0.2037, 0.6356, 0.8185], ["O", 0.4545, 0.023, 0.4854], ["O", 0.2048, 0.8678, 0.5233], ["N", 0.7196, 0.3734, 0.9687], ["Er", 0.1602, 0.9647, 0.9478], ["O", 0.4902, 0.2095, 0.9196], ["O", 0.7145, 0.0173, 0.4725], ["Al", 0.1856, 0.2994, 0.3648], ["O", 0.4797, 0.4081, 0.4739], ["O", 0.3976, 0.6329, 0.1491], ["N", 0.0856, 0.5297, 0.6483], ["O", 0.6402, 0.1535, 0.6777], ["O", 0.9357, 0.5053, 0.9648], ["N", 0.2032, 0.1407, 0.4059], ["Er", 0.9332, 0.865, 0.1159], ["Er", 0.7109, 0.3264, 0.1554], ["Er", 0.3555, 0.4237, 0.1475], ["O", 0.5802, 0.3926, 0.7673], ["Er", 0.9742, 0.1371, 0.2789], ["N", 0.5374, 0.4364, 0.2192], ["O", 0.6746, 0.611, 0.6104], ["Al", 0.1401, 0.6253, 0.226], ["O", 0.0899, 0.7609, 0.1729], ["O", 0.4493, 0.9435, 0.7772], ["N", 0.3196, 0.8373, 0.9655], ["Er", 0.5345, 0.3081, 0.6174], ["Er", 0.8737, 0.6012, 0.3212], ["Er", 0.5756, 0.4997, 0.9171], ["O", 0.3493, 0.2345, 0.0968], ["Er", 0.343, 0.5393, 0.441], ["O", 0.1903, 0.1384, 0.8888], ["Al", 0.6668, 0.812, 0.2668], ["O", 0.7318, 0.0811, 0.9602], ["O", 0.6085, 0.7017, 0.1722], ["Al", 0.2312, 0.5354, 0.7052], ["N", 0.9157, 0.2414, 0.8692], ["O", 0.6029, 0.1691, 0.1567], ["Er", 0.8586, 0.8737, 0.4884], ["O", 0.3002, 0.398, 0.7187], ["O", 0.9436, 0.7504, 0.9352], ["N", 0.4813, 0.004, 0.0595], ["O", 0.2093, 0.6659, 0.3604], ["N", 0.733, 0.8894, 0.1379], ["O", 0.8582, 0.4676, 0.7431], ["Al", 0.6456, 0.9867, 0.0451], ["N", 0.714, 0.6479, 0.9344], ["O", 0.9385, 0.9544, 0.322], ["O", 0.3915, 0.4568, 0.9624], ["Er", 0.1035, 0.6962, 0.542], ["O", 0.0974, 0.0164, 0.1607], ["Al", 0.8783, 0.1303, 0.9851], ["Er", 0.1282, 0.026, 0.6147], ["Er", 0.3198, 0.2935, 0.8951], ["Er", 0.0043, 0.6161, 0.7972], ["N", 0.488, 0.6553, 0.3864], ["O", 0.4386, 0.2032, 0.3463], ["Al", 0.2356, 0.2975, 0.6228], ["Er", 0.0512, 0.4072, 0.1019], ["O", 0.8064, 0.4253, 0.2826], ["Al", 0.4517, 0.9192, 0.9262], ["O", 0.0286, 0.5257, 0.2539], ["Al", 0.4806, 0.1598, 0.0638], ["O", 0.1078, 0.2729, 0.233], ["O", 0.7208, 0.7469, 0.3986], ["O", 0.1677, 0.3632, 0.5031], ["Al", 0.8576, 0.6351, 0.0003], ["Er", 0.3556, 0.7753, 0.7291], ["O", 0.1365, 0.3521, 0.9341], ["Al", 0.5966, 0.6927, 0.4986], ["O", 0.1189, 0.9232, 0.772], ["N", 0.5132, 0.7917, 0.5972], ["Er", 0.4121, 0.8394, 0.1563], ["O", 0.9602, 0.7486, 0.6691], ["O", 0.8609, 0.4911, 0.4943], ["O", 0.1099, 0.239, 0.6915], ["O", 0.5448, 0.8935, 0.3029], ["Er", 0.8064, 0.1429, 0.5751], ["O", 0.8473, 0.6811, 0.1445], ["O", 0.8801, 0.1971, 0.1262], ["O", 0.2964, 0.6312, 0.6032], ["Er", 0.1237, 0.8722, 0.3217], ["Er", 0.6614, 0.2253, 0.8551], ["Al", 0.8539, 0.3936, 0.8873], ["O", 0.1927, 0.5382, 0.1053], ["O", 0.4664, 0.6625, 0.8337], ["O", 0.7269, 0.3478, 0.5717], ["Er", 0.2569, 0.1005, 0.2149], ["O", 0.902, 0.2496, 0.4406], ["N", 0.9427, 0.0106, 0.6074], ["N", 0.3038, 0.9246, 0.2781], ["O", 0.354, 0.2062, 0.5977], ["Er", 0.3926, 0.8418, 0.4354]]}, "structure_after_r2scan": {"lattice_angstrom": [[11.543, 0.197, 0.113], [0.197, 11.44, 0.188], [0.113, 0.188, 11.228]], "sites_fractional": [["Er", 0.5725, 0.973, 0.6333], ["O", 0.6687, 0.2624, 0.3611], ["O", 0.7405, 0.8753, 0.6917], ["Er", 0.5904, 0.0741, 0.3365], ["Al", 0.0796, 0.2347, 0.8625], ["Er", 0.99, 0.3861, 0.5995], ["O", 0.2841, 0.4065, 0.3222], ["Er", 0.6401, 0.7288, 0.7601], ["Al", 0.5203, 0.5968, 0.236], ["O", 0.5878, 0.8529, 0.9172], ["Al", 0.6641, 0.7689, 0.0258], ["O", 0.9782, 0.7376, 0.4188], ["Er", 0.3117, 0.644, 0.9709], ["Al", 0.7914, 0.3547, 0.418], ["Al", 0.5281, 0.3383, 0.3482], ["Al", 0.7403, 0.4697, 0.6407], ["O", 0.9563, 0.9874, 0.9738], ["Er", 0.9199, 0.8996, 0.7834], ["Al", 0.3582, 0.1394, 0.4587], ["O", 0.1978, 0.6345, 0.8223], ["O", 0.4573, 0.0207, 0.4814], ["O", 0.2077, 0.8685, 0.5269], ["N", 0.7175, 0.37, 0.9716], ["Er", 0.1562, 0.9605, 0.9596], ["O", 0.4991, 0.2313, 0.9071], ["O", 0.7116, 0.0127, 0.4708], ["Al", 0.1819, 0.3005, 0.3645], ["O", 0.4842, 0.407, 0.4787], ["O", 0.3949, 0.632, 0.1483], ["N", 0.0881, 0.5276, 0.6506], ["O", 0.6327, 0.1513, 0.6791], ["O", 0.9317, 0.5031, 0.9748], ["N", 0.2101, 0.1396, 0.4047], ["Er", 0.9231, 0.8593, 0.1247], ["Er", 0.7162, 0.3202, 0.1603], ["Er", 0.3587, 0.4287, 0.1498], ["O", 0.6159, 0.4204, 0.7485], ["Er", 0.9753, 0.1329, 0.2822], ["N", 0.5402, 0.4362, 0.2149], ["O", 0.6789, 0.6092, 0.6066], ["Al", 0.1421, 0.6287, 0.2279], ["O", 0.0924, 0.7667, 0.1675], ["O", 0.4285, 0.9539, 0.76], ["N", 0.3209, 0.8401, 0.9647], ["Er", 0.5239, 0.311, 0.6331], ["Er", 0.8763, 0.5987, 0.3348], ["Er", 0.576, 0.4984, 0.9195], ["O", 0.3535, 0.2427, 0.0967], ["Er", 0.3456, 0.5431, 0.4396], ["O", 0.1932, 0.1381, 0.9197], ["Al", 0.666, 0.8087, 0.2581], ["O", 0.7374, 0.0795, 0.9486], ["O", 0.5995, 0.7086, 0.1614], ["Al", 0.2324, 0.5343, 0.709], ["N", 0.9214, 0.2397, 0.8809], ["O", 0.6108, 0.1528, 0.1434], ["Er", 0.855, 0.8668, 0.4989], ["O", 0.3079, 0.3946, 0.7173], ["O", 0.934, 0.7479, 0.9354], ["N", 0.4792, 0.0105, 0.044], ["O", 0.2104, 0.6697, 0.3617], ["N", 0.7256, 0.8886, 0.1236], ["O", 0.86, 0.458, 0.747], ["Al", 0.6442, 0.0113, 0.0556], ["N", 0.7101, 0.6434, 0.9362], ["O", 0.9335, 0.9482, 0.3154], ["O", 0.3906, 0.4582, 0.9587], ["Er", 0.1077, 0.6991, 0.5457], ["O", 0.1005, 0.0231, 0.169], ["Al", 0.8793, 0.1238, 0.9913], ["Er", 0.123, 0.0274, 0.6129], ["Er", 0.314, 0.2991, 0.9019], ["Er", 0.004, 0.6125, 0.8031], ["N", 0.4889, 0.6564, 0.3841], ["O", 0.4469, 0.2072, 0.3445], ["Al", 0.2351, 0.2956, 0.6256], ["Er", 0.0554, 0.4189, 0.1086], ["O", 0.8113, 0.427, 0.276], ["Al", 0.4466, 0.9268, 0.9122], ["O", 0.0342, 0.5292, 0.2637], ["Al", 0.4817, 0.1669, 0.0532], ["O", 0.1052, 0.2736, 0.2313], ["O", 0.7224, 0.7448, 0.3937], ["O", 0.1559, 0.3558, 0.5061], ["Al", 0.8502, 0.6348, 0.0093], ["Er", 0.3593, 0.777, 0.7214], ["O", 0.1347, 0.36, 0.9336], ["Al", 0.5984, 0.6911, 0.4951], ["O", 0.1101, 0.9363, 0.7798], ["N", 0.5143, 0.792, 0.5961], ["Er", 0.4162, 0.8406, 0.1483], ["O", 0.9676, 0.7519, 0.6747], ["O", 0.855, 0.4795, 0.4992], ["O", 0.1172, 0.2316, 0.7038], ["O", 0.5454, 0.8974, 0.2968], ["Er", 0.7983, 0.1383, 0.5658], ["O", 0.8484, 0.6801, 0.1568], ["O", 0.8674, 0.1824, 0.137], ["O", 0.3003, 0.6301, 0.6036], ["Er", 0.1244, 0.8727, 0.317], ["Er", 0.6754, 0.2295, 0.8498], ["Al", 0.8569, 0.3914, 0.8974], ["O", 0.1951, 0.5415, 0.1045], ["O", 0.4648, 0.6583, 0.8308], ["O", 0.7197, 0.334, 0.5679], ["Er", 0.2564, 0.1024, 0.2104], ["O", 0.9038, 0.2422, 0.4391], ["N", 0.9402, 0.0093, 0.6024], ["N", 0.3034, 0.9226, 0.27], ["O", 0.359, 0.2087, 0.5971], ["Er", 0.3937, 0.8475, 0.4306]]}, "run_times": ["r²SCAN and HSE06 on the channel's crystal in our DFT code (4 atoms): 11 s on 16 vCPUs (Intel Xeon).", "melt, quench and vibrations of the glass with PET-MAD, 6 runs (111 atoms): 1,157 to 2,436 s each on 4 vCPUs (AMD EPYC, Intel Xeon).", "r²SCAN relaxation of the glass in our DFT code, 6 runs (111 atoms): 177 to 427 s each on 16 vCPUs (AMD EPYC, Intel Xeon).", "levels of the glass in our DFT code, once with HSE06 and twice with dielectric-dependent PBE0, 6 runs (111 atoms): 336 to 546 s each on 16 vCPUs (Intel Xeon).", "melt and quench of the insulator on the channel with PET-MAD, 10 runs (294 atoms): 498 to 1,694 s each on 16 vCPUs (AMD EPYC, Intel Xeon).", "r²SCAN relaxation of the stack in our DFT code, 10 runs (384 atoms): 398 to 1,455 s each on 16 vCPUs (Intel Xeon)."]}